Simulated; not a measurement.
{"formula": "Ca6Al3Si8N18", "space_group": "P1", "property": "refractive index and optical absorption", "method": {"name": "r²SCAN by independent particles, moved to HSE06's gap, without excitons, local fields, phonons or spin–orbit coupling", "program": "dft", "known_error": "We have no test on magnets, and in our tests on 54 other crystals with direct gaps over 1.2 eV, it missed the refractive index measured below the gap by 3% on average."}, "notes": ["The onsets share the error of HSE06's gap. We have no test on such magnets, and in our tests on 44 magnetic insulators of 3d metals HSE06 missed the measured gap by 0.7 eV on average.", "Coordinates of k are in the reciprocal axes of the conventional cell.", "The remaining notes are on the crystal's structure and ground state.", "Where the moments lie on non-metals, the gap in r²SCAN can be far narrower than a hybrid functional's.", "r²SCAN can choose the wrong magnetic order, or give one to a crystal that really has none."], "caution": "Some of these results are doubtful; see the notes after them.", "structure": {"cell": {"a": 7.537, "b": 7.527, "c": 7.605, "alpha": 81.16, "beta": 79.62, "gamma": 79.94}, "sites": [["Ca", "1a", 0, 0, 0], ["Ca", "1a", 0.0239, 0.0493, 0.4222], ["Ca", "1a", 0.3139, 0.3403, 0.3359], ["Ca", "1a", 0.3457, 0.3354, 0.7507], ["Ca", "1a", 0.5603, 0.7244, 0.7174], ["Ca", "1a", 0.6826, 0.7178, 0.1008], ["Al", "1a", 0.6532, 0.3245, 0.0482], ["Al", "1a", 0.7014, 0.3943, 0.4296], ["Al", "1a", 0.9696, 0.6712, 0.3855], ["Si", "1a", 0.0312, 0.4064, 0.085], ["Si", "1a", 0.0531, 0.7217, 0.7547], ["Si", "1a", 0.2889, 0.6688, 0.0483], ["Si", "1a", 0.3545, 0.7431, 0.4181], ["Si", "1a", 0.3869, 0.0535, 0.0838], ["Si", "1a", 0.6313, 0.0072, 0.3756], ["Si", "1a", 0.7046, 0.0661, 0.7573], ["Si", "1a", 0.9396, 0.3681, 0.7118], ["N", "1a", 0.0212, 0.4925, 0.8528], ["N", "1a", 0.1122, 0.563, 0.1859], ["N", "1a", 0.1222, 0.2461, 0.5928], ["N", "1a", 0.1276, 0.7362, 0.5222], ["N", "1a", 0.1775, 0.1993, 0.1039], ["N", "1a", 0.2117, 0.7779, 0.8592], ["N", "1a", 0.3374, 0.8291, 0.1817], ["N", "1a", 0.4539, 0.9015, 0.4809], ["N", "1a", 0.4714, 0.5275, 0.4581], ["N", "1a", 0.4852, 0.5232, 0.9946], ["N", "1a", 0.4921, 0.0422, 0.869], ["N", "1a", 0.5406, 0.1364, 0.1908], ["N", "1a", 0.6897, 0.146, 0.5263], ["N", "1a", 0.7924, 0.2317, 0.8441], ["N", "1a", 0.8112, 0.3886, 0.1865], ["N", "1a", 0.8315, 0.8774, 0.2895], ["N", "1a", 0.8405, 0.5076, 0.5455], ["N", "1a", 0.8418, 0.8579, 0.7967]], "relaxed_in": "r²SCAN", "starting_structure": "a calculated one from the Materials Project"}, "values": {"refractive_index_at_long_wavelengths": 2.13, "electronic_permittivity": 4.56, "refractive_index_at_589_nm": 2.03, "refractive_index_at_589_nm_by_polarisation": {"at 40° from b": 1.87, "at 23° from c": 2.06, "at 27° from a": 2.15}, "birefringence_at_long_wavelengths": 0.24, "birefringence_at_589_nm": 0.284, "abbe_number": null, "onset_of_direct_absorption_at_1_per_μm_eV": 1.58, "onset_above_band_gap_eV": 0.04, "onset_of_direct_absorption_at_10_per_μm_eV": 1.63, "direct_absorption_at_589_nm_per_μm": 2.1, "efficiency_of_an_ideal_solar_cell_0.5_μm_thick_by_direct_absorption_percent": 28.2}, "ground_state": {"method": "r²SCAN", "program": "dft", "energy_above_hull_meV_per_atom": 87, "magnetic_order": "ferromagnetic", "kind_of_order_is_decided_in_this_method": false}, "notes_on_the_results": {"notes": ["Every transition is moved up by 0.89 eV, which makes the least direct gap 1.58 eV, as in HSE06. The band gap in HSE06 is 1.54 eV, and without phonons nothing is absorbed between the two.", "The transition across r²SCAN's least direct gap, at a point near k = (0.24, 0.23, 0.5), is weak: its Kane energy 2|p|²/m is 0.17 eV, as a mean over polarisations. No transition at that point up to 3.0 eV higher has a mean Kane energy of 1 eV. But absorption is strong just above that gap, so the transition across the least direct gap doesn't describe the edge.", "Some polarisation reaches 1 per μm at 1.58 eV, and at 2.02 eV all of them do, a spread of 0.45 eV. The first polarisation lies at 49° from a and the last at 24° from c, 83° apart.", "Up to 9 eV, the mean ε₂, smoothed by 0.1 eV, has peaks of 2.2 at 1.7 eV, 0.73 at 2.7 eV and 5.3 at 8.2 eV.", "Light of 589 nm lies above the direct gap, so the index there is the real part of a complex one, which we haven't tested and which can change fast with the wavelength. The mean index rises by 0.2862 from 656 to 486 nm, for an Abbe number of 3.6, which doesn't count, since the crystal absorbs at or near those wavelengths.", "Sunlight (AM1.5G) offers 27.6 mA/cm² above the band gap of 1.54 eV, of which a film 500 nm thick on a mirror, with no reflection at its front, absorbs 24.7. With only the radiative loss of a perfect absorber with that gap, a film's efficiency would be 28.2%. That is as uncertain as the absorption near the edge.", "The shift exceeds the gap that it corrects, so the strength of the absorption near the edge is uncertain. Where that absorption is strong, the index is uncertain too, even at long wavelengths. In a magnet one shift for all transitions is crude, and those within an ion's own shell, which colour many such crystals, are missing.", "The remaining notes are on the crystal's structure and ground state.", "The magnetic order is undecided, since the lowest states are too close to rank with confidence. The spins lie 7.5 Å or more apart and hardly couple, so they would be paramagnetic at all but the lowest temperatures.", "The gap depends on the order: in r²SCAN and on the same k-points, another state, with opposed spins and no net moment, has a gap that is 0.08 eV wider."]}, "run_times": {"this_property": ["HSE06 single point with band energies (35 atoms, 3×3×3 k-mesh, bands at 9 k-points, spin-polarised): 2.8 min on 16 vCPUs (AMD EPYC).", "r²SCAN single point with independent-particle optics (35 atoms, 108 k-points, 220 bands, k·p interpolation between the k-points, spin-polarised): 4.0 min on 16 vCPUs (AMD EPYC).", "r²SCAN single point with independent-particle optics (35 atoms, 108 k-points, 1 k-point for the optics, 74 empty bands, spin-polarised): 4.4 min on 16 vCPUs (AMD EPYC).", "Together these used 3.0 vCPU-hours."]}}